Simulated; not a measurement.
{"film": "amorphous In–Ga–Zn oxide (In:Ga:Zn = 5:1:6)", "defect": "one added H", "method": "Plane-wave PAW DFT in VASP 6.6.1, with the potentials In_d, Ga_d_GW, Zn, O and H, at 450 eV, in a periodic amorphous cell of about 72 metal atoms, made self-consistent at the one k-point (¼, ¼, ¼). Each run begins with a rough one in PBEsol, which in a charged cell gives a BRMIX warning, as it starts from neutral atoms. Every run is a single point at a structure that r²SCAN relaxed in our DFT code, in a cell that a learned potential had quenched. A defect's structure is a minimum from a search about one site. It needn't be the lowest there, nor its charge the stable one. The cell has one defect for about 100 O, and a uniform background cancels any charge. Its O are matched to the perfect film's by the least movement, which also names any vacant site, and a distance from the defect is from the nearest of that site and its H. r²SCAN and LAK are meta-GGAs, and HSE06 is a screened hybrid. A quadrupole coupling, as NMR sees it, is C_Q = eQV_zz/h, where V_zz is the largest principal value in size of the electric field gradient at the nucleus, with the atoms at rest and no spin. η is that tensor's asymmetry, from 0 to 1, and near 1 the sign of C_Q means little. Q is 2.85783 for ²H, −25.58 for ¹⁷O, 772 for ¹¹⁵In, 107 for ⁷¹Ga and 122 for ⁶⁷Zn, in mb (Pyykkö, Mol. Phys. 116, 1328, 2018), the last good to 8%. The cores are frozen, so their polarisation is left out. The atoms described are any H, any hydroxyl's O, the nearest metal to any H on metal and, where electrons are trapped, the nearby metal or pair of metals whose spheres gain most s electrons in r²SCAN. Beside an H, those must also match the metals that hold the electrons in our DFT code. If that leaves no O or no metal, the most changed one is added, which is that within 4 Å whose 1s level the defect moves most, up or down. In, Ga and Zn count as bonded to O within 2.65, 2.35 and 2.5 Å, and to H within 2.45, 2.2 and 2.25, and H to O within 1.3.", "film's_making": "The film is modelled by 7 cubic, periodic and stoichiometric cells of 162 atoms, with no surface and no hydrogen of their own. A learned potential cooled each from a melt, at 10 K/ps from 1,900 to 700 K, at no pressure. 1 more of this film's cells was dropped for beginning to crystallise. r²SCAN relaxed the cells to zero pressure, though a cube keeps a shear stress of about 1 GPa, and aged them: it put a vacancy (neutral, and +2) or a proton at each O, or a hydride beside each metal atom, relaxed, undid that and relaxed again, and kept any form that was over 0.04 eV lower with no O–O or metal–metal bond. A wider search can still find lower ones. A sputtered or ALD film isn't made so, and its structure may differ.", "known_errors": "Against PySCF's r²SCAN with all electrons in 11 small molecules, the gradients at In, Ga and Zn were on average 10 to 12% too small with the usual potentials, and 2 to 4% with semicore ones, which free the next s and p shells. With either they were about 4% too small at O, and 3% too large at H. In four cells of amorphous InGaZnO₄, semicore potentials raised In's by 10%, Ga's by 9% and Zn's by 4%. No value here is corrected for that. In five defects' cells with the usual potentials, a cutoff of 600 eV or four k-points moved an element's in r²SCAN by under 1% on average. No larger cell was tried, and no second code has repeated a film.", "lab_check": "Against seven measured couplings of Zn, Ga and O in crystalline oxides and hydroxides, r²SCAN's median miss was 20%, which misses our bar of 15%, LAK's 20% and HSE06's 18%. r²SCAN's were 20 to 26% too small at three Ga, 43% at the one Zn, and up to 17% too large at three O. With semicore potentials, which we tried afterwards, its median miss was 18%. We found none at In or H, or in a film.", "series": "Quadrupole couplings: added H atoms in amorphous In–Ga–Zn oxide (In:Ga:Zn = 5:1:6)", "cell": {"name": "cell 4, site 81", "atoms_with_no_defect": "In30 Ga6 Zn36 O90", "side_Å": 12.75, "film's_density_g/cm³": 6.14}, "charge": "−1", "hydrogen_is": "a hydroxyl", "atoms_within_4_Å_of_the_defect_or_described_below,_by_their_numbers_in_this_cell,_xyz_in_Å": "H 162: 0.00 0.00 0.00; O 81: 0.42 0.48 0.79; O 82: -0.85 -0.76 -1.01; Zn 62: -1.17 0.18 2.00; O 147: -0.54 2.10 -1.30; In 1: 1.65 -1.02 1.75; In 20: 1.25 1.32 -2.09; O 110: 1.92 -0.77 -2.04; Zn 43: -0.62 2.77 0.62; In 12: -2.09 0.80 -1.92; O 93: -0.06 -2.24 1.95; In 14: 0.05 -1.68 -2.59; O 97: -2.75 -0.73 1.25; In 26: -2.42 -2.15 -0.42; Zn 64: 2.32 2.22 1.17; O 104: -1.90 2.13 1.95; O 148: 3.19 -1.32 0.34; O 101: -0.24 0.32 -3.51; O 105: 2.54 2.45 -0.81; O 121: 2.32 0.73 2.72; O 146: -0.39 -0.09 3.74; Zn 41: -3.44 1.18 1.03; O 158: -3.43 -0.81 -1.80; Zn 45: -1.53 -4.69 -0.88", "about_this_form": ["In r²SCAN this form's highest filled level lies over the conduction edge or within 0.3 eV of it, so in a larger cell the band may take its electrons.", "Its H is bonded as at charge +1, and metals nearby trap the two further electrons. Except in Ga-rich films with no In, such forms nearly always lie over their site's form at +1 in HSE06, even with the Fermi level at the conduction edge."], "nuclei": [{"nucleus": "²H of atom 162", "is": "a hydroxyl's H", "neighbours_(and_how_many_O_each_metal_has)": "nearest O at 1.018 and 1.52 Å; its O has Zn at 2.03 Å (4 O), In at 2.16 Å (5 O)", "C_Q_MHz": {"r²SCAN": 0.153, "LAK": 0.149, "HSE06": 0.153}, "η": {"r²SCAN": 0.02, "LAK": 0.02, "HSE06": 0.02}}, {"nucleus": "¹⁷O of atom 81", "is": "a hydroxyl's O", "neighbours_(and_how_many_O_each_metal_has)": "Zn at 2.03 Å (4 O), In at 2.16 Å (5 O); H at 1.018 Å", "from_the_defect_Å": 1.02, "in_the_perfect_film": "Zn at 2.02 Å (4 O), In at 2.14 Å (5 O), Zn at 2.24 Å (5 O), In at 2.36 Å (6 O)", "moved_from_there_Å": 0.31, "in_the_perfect_film_in_r²SCAN": {"C_Q_MHz": -2.47, "η": 0.99}, "C_Q_MHz": {"r²SCAN": -2.79, "LAK": -3.11, "HSE06": -2.8}, "η": {"r²SCAN": 0.43, "LAK": 0.38, "HSE06": 0.41}}, {"nucleus": "¹¹⁵In of atom 26", "is": "a metal with a share of the trapped electrons", "neighbours": "O at 2.17, 2.18, 2.21 and 2.52 Å; nearest metal Zn at 2.73 Å", "from_the_defect_Å": 3.26, "in_the_perfect_film": "O at 2.03, 2.11, 2.12, 2.22 and 2.24 Å; nearest metal Zn at 2.88 Å", "moved_from_there_Å": 0.45, "s_electrons_gained_in_r²SCAN": 0.15, "in_the_perfect_film_in_r²SCAN": {"C_Q_MHz": 193, "η": 0.61}, "C_Q_MHz": {"r²SCAN": -316, "LAK": -330, "HSE06": -341}, "η": {"r²SCAN": 0.2, "LAK": 0.18, "HSE06": 0.18}}, {"nucleus": "⁶⁷Zn of atom 45", "is": "a metal with a share of the trapped electrons", "neighbours": "O at 1.97, 2.04 and 2.05 Å; nearest metal In at 2.73 Å", "from_the_defect_Å": 5.01, "in_the_perfect_film": "O at 1.92, 1.94, 2.00 and 2.03 Å; nearest metal Zn at 3.15 Å", "moved_from_there_Å": 0.35, "s_electrons_gained_in_r²SCAN": 0.05, "in_the_perfect_film_in_r²SCAN": {"C_Q_MHz": 15.9, "η": 0.46}, "C_Q_MHz": {"r²SCAN": -10.1, "LAK": -10.1, "HSE06": -10.4}, "η": {"r²SCAN": 0.84, "LAK": 0.97, "HSE06": 0.91}}], "other_atoms_within_4_Å": {"columns": "the atom (and its neighbours), its distance from the defect in Å, C_Q in MHz in the perfect film in r²SCAN, the same here in r²SCAN, LAK and HSE06, and η here in r²SCAN", "rows": ["O 82 (In3, was In2Zn) 1.52 5.15 -2.97 -2.82 -3.11 0.36", "Zn 62 (4 O) 2.33 12.6 -16.6 -16.9 -17.3 0.70", "O 147 (In2Zn2) 2.53 1.17 1.57 1.51 1.68 0.70", "In 1 (5 O) 2.61 200 217 212 232 0.76", "In 20 (6 O) 2.77 174 240 237 251 0.80", "O 110 (In4) 2.91 3.66 -3.45 -3.30 -3.60 0.81", "Zn 43 (4 O) 2.91 18.4 18.0 18.5 18.6 0.41", "In 12 (6 O, was 5 O) 2.95 229 -185 -186 -196 0.71", "O 93 (In3) 2.97 3.46 3.11 2.96 3.23 0.44", "In 14 (5 O) 3.09 114 252 250 266 0.97", "O 97 (InZn3) 3.11 -2.45 -3.25 -3.11 -3.34 0.84", "Zn 64 (4 O, was 5 O) 3.42 17.6 32.3 33.0 32.7 0.30", "O 104 (Zn4) 3.45 -2.85 3.01 2.87 3.11 0.82", "O 148 (In2Zn2) 3.47 3.20 3.06 2.89 3.19 0.63", "O 101 (In4Ga, was In3Ga) 3.53 -2.19 2.82 2.70 2.90 0.95", "O 105 (InGaZn) 3.62 -4.79 4.93 4.71 5.11 0.78", "O 121 (InZn3) 3.65 -2.47 -2.63 -2.54 -2.78 0.39", "O 146 (InZn3) 3.76 -1.14 1.67 1.64 1.71 0.66", "Zn 41 (4 O) 3.78 -13.7 12.0 12.3 12.4 0.95", "O 158 (In2Zn) 3.96 4.95 3.13 2.86 3.35 0.60"]}, "run_times": ["r²SCAN ground state, with core levels and field gradients, in VASP, 2 runs (162 to 163 atoms): 558 to 698 s each on 16 vCPUs (AMD EPYC).", "LAK ground state, with core levels and field gradients, in VASP (163 atoms): 623 s on 16 vCPUs (Intel Xeon).", "HSE06 ground state, with core levels and field gradients, in VASP (163 atoms): 3,100 s on 16 vCPUs (AMD EPYC)."]}